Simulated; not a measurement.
{"formula": "As2Se3", "space_group": "C2/m", "property": "orbital make-up of the electronic states", "method": {"name": "r²SCAN+rVV10, with Löwdin's projections of the states", "program": "our DFT code", "known_error": "In our tests on 61 crystals, our DFT code and VASP agreed within 0.05 eV on a centre and 1 point on a share nine times in ten, but another choice of orbitals often changes a share by 10 to 60% of itself, and typically moves a centre by 0.1 eV, or by 0.3 for an early metal's d and 0.7 for a metal's p."}, "notes": ["Our DFT code projects the states on free atoms' orbitals, made orthogonal by Löwdin's method, and our own script averages over energy, so counts and shares are approximate.", "A shell's centre is the mean energy of the middle 80% of its filled states, over all its element's atoms, and its marks are the means around their 10% and 90% points. Its count includes its share of the bonds, so a formally empty shell has one too.", "Energies are from the valence-band top, and states are counted down to −17 eV. A shell may have gaps between its marks, so its centre is a mean and needn't be a level. Weight in a distant band can pull a mark far out, and the centre too.", "The shares of the highest filled and the lowest empty state are means over any states that are degenerate with them. Those within 0.3 eV can differ, since a flatter band nearby can outweigh that state.", "The rest of the states lies in shells that aren't named, such as most elements' outer s, or in no orbital, as between the atoms.", "These states are calculated without spin–orbit coupling, which would split Se 4p.", "The remaining notes are on the crystal's structure and ground state.", "The measured crystal that matches it was made under high pressure, and may be only metastable at normal pressure.", "A real form can lie above another if it is made at high pressure or temperature. DFT can also misrank two forms, as r²SCAN puts rutile above anatase, and hcp Co above bcc."], "caution": "The crystal's structure or ground state is in some doubt; see the notes after the results.", "structure": {"cell": {"a": 13.679, "b": 3.734, "c": 9.502, "beta": 94.74}, "sites": [["As", "4i", 0.1154, 0, 0.4328], ["As", "4i", 0.2955, 0, 0.8623], ["Se", "4i", 0.1309, 0, 0.9661], ["Se", "4i", 0.2728, 0, 0.3346], ["Se", "4i", 0.4665, 0, 0.7111]], "relaxed_in": "r²SCAN+rVV10", "starting_structure": "a measured one from the Crystallography Open Database"}, "values": {"filled_shells": {"As 4s": {"electrons_per_atom": 1.9, "centre_eV": -10.33, "lower_mark_eV": -14.8, "upper_mark_eV": -2.2}, "As 4p": {"electrons_per_atom": 2.8, "centre_eV": null, "lower_mark_eV": null, "upper_mark_eV": -1.9}, "Se 4p": {"electrons_per_atom": 4.3, "centre_eV": -2.87, "lower_mark_eV": -6.7, "upper_mark_eV": -0.7}}, "shares_within_0.3_eV_of_the_valence_band_top_percent": {"Se 4p": 78, "As 4s": 15, "As 4p": 5, "the rest": 2}, "shares_within_0.3_eV_of_the_conduction_band_bottom_percent": {"As 4p": 57, "Se 4p": 24, "As 4s": 3, "the rest": 16}, "shares_of_the_highest_filled_state_percent": {"Se 4p": 80, "As 4s": 15, "As 4p": 3, "the rest": 2}, "shares_of_the_lowest_empty_state_percent": {"As 4p": 62, "Se 4p": 16, "As 4s": 3, "the rest": 19}}, "ground_state": {"method": "r²SCAN+rVV10", "program": "our DFT code", "energy_above_hull_meV_per_atom": 14, "magnetic_order": "none"}, "notes_on_the_results": {"notes": ["Part of As 4p lies far down, among the s bands, which pull its lower mark down to −11.2 eV, and can pull its centre too, which comes out at −4.41 eV, so neither is given as a value.", "The remaining notes are on the crystal's structure and ground state.", "The crystal lies 14 meV per atom above another structure of this formula, a measured one (COD 9011471) in space group P2_1/c, whose strongest bonds, judged by their lengths, form layers.", "At its size, the gap in r²SCAN+rVV10 is typically 20 to 40% too narrow, by our tests, and can be under half the real one."]}, "run_times": {"this_property": ["Our DFT code, r²SCAN+rVV10 single point with density of states (10 atoms, 192 k-points, 1,350-point k-mesh for the density of states): 31 s on 16 vCPUs (AMD EPYC)."]}}